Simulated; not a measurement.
{"formula": "HgCd3Se4", "space_group": "Pmn2_1", "property": "point defect", "of": {"defect": "N on Se's site", "site": ["Se", "2a", 0, 0.8311, 0.1261]}, "method": {"name": "r²SCAN+rVV10 supercell at one k-point, searched from several starting structures in PBEsol, corrected for its size, and set against HSE06's band edges", "program": "VASP 6.6.1, with our DFT code for the band edges and the permittivity, and pydefect 0.10.1 for the correction", "known_error": "Twenty-four acceptors' levels were 0.26 eV from measured ones on average, and mostly too deep; formation energies were 0.5 eV off for Schottky and Frenkel pairs, nearly all in halides, and a like calculation of neutral oxygen vacancies was 0.8 eV off."}, "notes": ["Charges from +3 to −1 were calculated, in a supercell of 48 atoms whose images lie 10.3 Å apart. There, at one mean-value k-point, away from Γ, VASP relaxed 18 defect structures with PBEsol, and then, with r²SCAN+rVV10, the best at each charge that the defect held. A relaxation stops, often at its first step in the second functional, once it is predicted to gain under 4 meV more in the first or 8 meV in the second, and that gain is counted. One that runs out of steps may have up to 50 meV left. The size correction (after Kumagai and Oba) uses a static permittivity of 11.6 to 12.4 by axis. Of three sites it is on the one that is lowest at a charge of −1, by 0.01 and 0.01 eV in PBEsol. Its other charges were started only there, and on another site its levels may differ.", "N₂ is taken as no richer than at 1000 K and 1 bar, and all else is at 0 K.", "The remaining notes are on the crystal's structure and ground state.", "Without spin–orbit coupling, a narrow gap in r²SCAN+rVV10 of a compound of Sb, Te, Hg or Tl can be too wide as well as too narrow.", "With spin–orbit coupling a gap in r²SCAN+rVV10 is usually too narrow, so it needn't be nearer the real one than the gap without."], "caution": "Some of these results are doubtful; see the notes after them.", "structure": {"cell": {"a": 8.643, "b": 7.488, "c": 7.061}, "sites": [["Hg", "2a", 0, 0.1661, 0], ["Cd", "2a", 0, 0.8335, 0.5008], ["Cd", "4b", 0.25, 0.6665, 0.0006], ["Se", "2a", 0, 0.1665, 0.6222], ["Se", "2a", 0, 0.8311, 0.1261], ["Se", "4b", 0.2485, 0.6658, 0.626]], "relaxed_in": "r²SCAN+rVV10", "starting_structure": "a calculated one from the Alexandria database"}, "values": {"host_band_gap_eV": 1.14, "stable_charges": null, "transition_levels": [{"charges": "+2/+1", "above_valence_band_eV": null, "below_conduction_band_eV": null}, {"charges": "+1/-1", "above_valence_band_eV": null, "below_conduction_band_eV": null}], "formation_energy_with_fermi_level_at_valence_band_top_eV": {"+3": 5.01, "+2": 4.31, "+1": null, "-1": 4.5}, "formation_energy_with_fermi_level_in_mid_gap_eV": 3.93, "growth_for_these_energies": {"favours_the_defect": "most", "chemical_potentials_from_elements_at_0_K_eV": {"N": -1.03, "Se": -0.51}, "in_equilibrium_with": ["the phases into which the crystal would decompose, in its place", "elemental Hg", "N₂ gas at 1000 K and 1 bar", "solid HgSe from the Materials Project"]}, "unpaired_electrons": {"+2": 1, "+1": 0, "-1": 0}}, "ground_state": {"method": "r²SCAN+rVV10", "program": "our DFT code", "energy_above_hull_meV_per_atom": 11, "magnetic_order": "none"}, "notes_on_the_results": {"notes": ["Aligned by the mean electrostatic potential, HSE06's valence-band top lies 0.26 eV below r²SCAN+rVV10's, and its conduction-band bottom 0.25 eV above r²SCAN+rVV10's, whose gap is 0.63 eV with the supercell's settings. These values leave out spin–orbit coupling, which narrows the ground state's gap by 0.11 eV. Unless it is said below, a deep level stays put while those edges move, so its depth changes by that edge's shift.", "At a charge of −1, it has 1 Hg at 2.17 Å and 3 Cd at 2.19 Å, where Se had 3 Cd at 2.64 Å and 1 Hg at 2.66 Å. At a charge of +2, with one unpaired electron and 79% of the atoms' spin on one N, it has 1 Se at 1.84 Å and 2 Cd at 2.16 to 2.30 Å, where Se had 3 Cd at 2.64 Å and 1 Hg at 2.66 Å (of which 1 Hg is now 5.13 Å away and 1 Cd is now 5.06 Å away), and lies 2.4 Å off the site, and 2 Cd atoms have moved 0.6 to 0.7 Å off their sites.", "At a charge of +3 it or the atoms near it can rearrange, but the best such structure that was found misses being stable by 0.69 eV where it comes nearest: it has 1 Se at 1.74 Å and 2 Cd at 2.23 to 2.32 Å, where Se had 3 Cd at 2.64 Å and 1 Hg at 2.66 Å (of which 1 Hg is now 4.98 Å away and 1 Cd is now 4.77 Å away), and lies 2.2 Å off the site.", "These energies put the crystal 11 meV per atom above its competing phases of other formulas, which is within the functional's error, so it is taken as level with them, which narrows the chemical potentials' range or fixes them.", "At a charge of +3 at least one starting structure didn't settle, or rearranged the whole cell, and is left out.", "The closed shell at a charge of +1 came out unstable beside a stable open one, from whose structure it wasn't started. So a lower form or spin of it may have been missed, and its energy and levels aren't settled.", "These numbers aren't settled, and are only for information. The charges that came out stable are +2 and −1. With the Fermi level at the valence-band top, the formation energy came out at 5.26 eV at a charge of +1. Counted from the valence-band top, the runs put the level (+2/−1) at 0.06 eV.", "Its structure at a charge of +1 isn't described here, and may differ by bonds that are broken or made. At a charge of +2 it has moved so far that it is really an interstitial beside a vacancy. Only the nearest neighbours are listed, so longer bonds may be left out.", "Another form of this crystal is 1 meV per atom lower, so this one may be unstable to a distortion that this supercell can't hold.", "The remaining notes are on the crystal's structure and ground state.", "The ground state's band edges weren't searched for again with spin–orbit coupling, so its gap with that may be too wide."]}, "run_times": {"this_property": ["Our DFT code, r²SCAN single point, 2 runs (16 atoms): 14 s (24 k-points) and 29 s (96 k-points) on 4 vCPUs (AMD EPYC).", "Our DFT code, r²SCAN single point with band energies (16 atoms, 54 k-points, bands at 90 k-points): 44 s on 16 vCPUs (AMD EPYC).", "Our DFT code, r²SCAN single point with band energies (16 atoms, 54 k-points, bands at 4 k-points): 20 s on 4 vCPUs (AMD EPYC).", "Our DFT code, HSE06 single point (16 atoms, 36 k-points): 2.6 min on 32 vCPUs (AMD EPYC).", "Our DFT code, r²SCAN single point with band energies (16 atoms, 54 k-points, bands at 4 k-points): 40 s on 4 vCPUs (AMD EPYC).", "Our DFT code, r²SCAN DFPT Γ-point phonons, permittivity and Born charges with their ground state (16 atoms, 96 k-points, further k-points of its own for the field's response): 5.3 min on 16 vCPUs (AMD EPYC).", "pydefect, finite-size charge corrections, 20 runs: 2 to 3 s each on 4 vCPUs (AMD EPYC), summing to 46 s.", "Its runs, timed or not, include those on the perfect crystal, and any on an element, but not those behind its hull of competing phases."]}}